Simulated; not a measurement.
{"formula": "MgZnSe2", "space_group": "Cm", "property": "lattice thermal conductivity", "of": {"temperature_K": 300}, "method": {"name": "the phonons' Boltzmann equation with three-phonon, four-phonon and isotope scattering, and wave-like tunnelling between branches, on forces from r²SCAN+rVV10", "program": "The DFT code, phono3py 4.13 and FourPhonon 1.3, with our own scripts for the force constants", "known_error": "In our test of r²SCAN near 300 K on 44 crystals that are bonded in three dimensions, it lay typically 13% above single crystals' measured values and 50% above polycrystals', and one in ten was off by a factor of 2."}, "notes": ["Mg and Zn are ordered here on sites with like surroundings, over which a real sample may mix them at random. The conductivity is the ordered model's. Scattering by disorder is left out, so the disordered alloy's may be several times lower, above all where it mixes unlike masses.", "The conductivity is a mean over directions, for the perfect lattice as it is at 0 K, whether or not that survives to this temperature.", "The force constants were fitted to the forces in 178 randomly displaced supercells, with Born charges found by perturbation theory with r²SCAN.", "The strongest bonds set the cubic forces' share, which says little of a loosely held atom.", "The carriers' medians are weighted by the heat that each mode carries, and that of the free path needn't be the product of the other two. These medians follow whichever modes still carry the heat, so more scattering can raise them.", "Branches are counted from the lowest at each wavevector.", "The phonons' mesh has 1,350 wavevectors, and a listed mode's share of the heat is that of all its equivalent wavevectors together. The modes nearest Γ also stand for the longer waves that the mesh misses, so their shares, and those of the lowest frequencies, depend on the mesh. The four-phonon rates are sampled at random, so the lifetime and share of a mode that is scattered mostly that way can be far off.", "Tunnelling between branches is in the conductivity, and is left out of the shares of the heat and of the medians. Tunnelling isn't calculated again for any figure in grains, with one isotope or without four-phonon scattering.", "The grains' walls are taken to scatter every phonon.", "Wavevectors q are in the reciprocal axes of the conventional cell.", "The remaining notes are on the crystal's structure and ground state.", "The gap in r²SCAN+rVV10 is typically 20 to 30% too narrow, by our tests."], "structure": {"cell": {"a": 13.558, "b": 4.078, "c": 7.106, "beta": 99.82}, "sites": [["Mg", "2a", 0, 0, 0], ["Mg", "2a", 0.2461, 0, 0.7402], ["Zn", "2a", 0.4944, 0, 0.492], ["Zn", "2a", 0.7483, 0, 0.2495], ["Se", "2a", 0.1913, 0, 0.0683], ["Se", "2a", 0.4371, 0, 0.8005], ["Se", "2a", 0.6781, 0, 0.5452], ["Se", "2a", 0.932, 0, 0.3161]], "relaxed_in": "r²SCAN+rVV10", "starting_structure": "a calculated one from the Alexandria database"}, "values": {"conductivity_W_per_m_K": 12, "conductivity_by_axis_W_per_m_K": {"a": 12, "b": 13, "c": 12}, "principal_conductivities_W_per_m_K": [12, 12, 13], "isotopically_pure_conductivity_W_per_m_K": 13, "conductivity_in_100_nm_grains_W_per_m_K": 6.0, "lattice_thermal_diffusivity_mm2_per_s": 7.8, "isochoric_heat_capacity_MJ_per_m3_K": 1.6, "heat_carriers": {"median_free_path_nm": 120, "median_speed_km_per_s": 2.3, "median_lifetime_ps": 49, "percent_of_heat_capacity_that_carries_half_the_heat": 1.3}, "frequency_below_which_heat_is_carried_cm-1": {"50%": 43, "90%": 93}, "percent_of_heat_by_frequency_cm-1": {"0 to 20": 11, "20 to 40": 36, "40 to 60": 25, "60 to 80": 12, "80 to 100": 9, "100 to 120": 3, "over 120": 4}, "percent_of_heat_by_branch": {"1": 25, "2": 26, "3": 23, "4": 4, "5": 4, "6": 4, "7 to 24": 15}, "modes_that_carry_the_most_heat": [{"branch": 3, "at": "q = (1/5, 0, 0)", "equivalent_wavevectors": 2, "frequency_cm-1": 25, "speed_km_per_s": 5.0, "lifetime_ps": 220, "percent_of_heat": 2.4}, {"branch": 3, "at": "q = (0, 0, 1/9)", "equivalent_wavevectors": 2, "frequency_cm-1": 24, "speed_km_per_s": 4.7, "lifetime_ps": 220, "percent_of_heat": 2.3}, {"branch": 3, "at": "q = (1/5, 1/15, 0)", "equivalent_wavevectors": 4, "frequency_cm-1": 33, "speed_km_per_s": 4.5, "lifetime_ps": 120, "percent_of_heat": 1.9}, {"branch": 3, "at": "q = (0, 1/15, 0)", "equivalent_wavevectors": 2, "frequency_cm-1": 26, "speed_km_per_s": 4.6, "lifetime_ps": 180, "percent_of_heat": 1.9}, {"branch": 3, "at": "q = (1/5, 1/15, −1/9)", "equivalent_wavevectors": 4, "frequency_cm-1": 36, "speed_km_per_s": 4.2, "lifetime_ps": 120, "percent_of_heat": 1.6}, {"branch": 3, "at": "q = (0, 1/15, 1/9)", "equivalent_wavevectors": 4, "frequency_cm-1": 36, "speed_km_per_s": 4.7, "lifetime_ps": 79, "percent_of_heat": 1.4}, {"branch": 2, "at": "q = (0, 1/15, 1/9)", "equivalent_wavevectors": 4, "frequency_cm-1": 19, "speed_km_per_s": 3.2, "lifetime_ps": 150, "percent_of_heat": 1.3}, {"branch": 3, "at": "q = (1/5, 0, −1/9)", "equivalent_wavevectors": 2, "frequency_cm-1": 32, "speed_km_per_s": 4.7, "lifetime_ps": 120, "percent_of_heat": 1.2}], "heat_capacity_weighted_anharmonic_linewidth_percent_of_frequency": 0.83, "cubic_forces_at_classical_thermal_displacements_percent_of_harmonic": 22, "four_phonon_percent_of_heat_carrying_phonons_scattering": 15, "tunnelling_percent_of_conductivity": 1}, "ground_state": {"method": "r²SCAN+rVV10", "program": "dft", "energy_above_hull_meV_per_atom": 26, "magnetic_order": "none"}, "notes_on_the_results": {"notes": ["The direction of the lowest principal value lies 23° from the normal to a and b.", "The conductivity would be 20% higher without four-phonon scattering, and 1% lower in the relaxation-time approximation.", "Our own correction for the longest sound waves, which phono3py's mesh samples poorly, gives 11% of the conductivity.", "A separate calculation of its harmonic spectrum, by frozen waves, found no imaginary mode at its own wavevectors."]}, "run_times": {"this_property": ["Drawing of randomly displaced supercells: 1 s on 4 vCPUs (AMD EPYC).", "r²SCAN+rVV10 single point, 146 runs: from 7 s (32 atoms, 2×2×2 k-mesh) to 33 s (40 atoms, 3×3×3 k-mesh) on 16 vCPUs (AMD EPYC), summing to 29 min.", "r²SCAN+rVV10 single point, 36 runs (24 atoms): from 9 s (2×2×2 k-mesh) to 26 s (12 k-points) on 4 vCPUs, summing to 10 min.", "r²SCAN DFPT permittivity and Born charges with their ground state (8 atoms, 80 k-points, 80-point k-mesh for the density and further k-points of its own for the field's response): 27 s on 16 vCPUs (AMD EPYC).", "phono3py and FourPhonon, phonon Boltzmann transport with three-phonon scattering and randomly sampled four-phonon processes, after a fit of force constants to given forces (8 atoms, 1,350 three-phonon q-points): 4.8 min on 16 vCPUs (AMD EPYC).", "Together these used 10 vCPU-hours."]}}